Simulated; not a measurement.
{"stack_from_the_bottom_up": "Al3Sc(111) | 11 atomic planes of Ta-terminated rock-salt TaN(111) | Al3Sc(111)", "subject": "The electrical resistance and the adhesion of a thin crystalline layer between two conductors, as at the floor of a via in a chip's wiring.", "series": ["Conductors on both sides of 11 atomic planes of Ta-terminated rock-salt TaN(111) (what changes is the conductor, and with it the match of the lattices)", "Films of Ta-terminated rock-salt TaN(111) between two crystals of Al3Sc(111) (what changes is the film's thickness)"], "method": {"structure": "Plane-wave PAW r²SCAN in our DFT code, at 0 K, with a smooth cutoff centred on 510 eV and no spin–orbit coupling. The slab has 303 atoms and 113 Å², with vacuum beyond it and a dipole correction. Its crystals share one plane lattice, at which each bulk was relaxed along the normal. Each lead's outer planes keep that bulk's spacing, and the upper ones move as one block. The rest was relaxed with 8 k-points in the plane and 0.2 eV of Gaussian smearing, without spin.", "search": "The learned potentials PET-MAD-XS and PET-MAD proposed forms, in 450 relaxations and short anneals. Those varied each crystal's translation and twin, and the number of each lead's atoms at its face (by whole formula units), which come from or go to its bulk. 2 of 2 independent searches ended within 0.01 J/m² of PET-MAD's lowest. r²SCAN relaxed 3 forms, and the lowest that kept both leads' crystals whole is given, whose start PET-MAD had put 0.02 J/m² over its own. The faces, their terminations and orientation, and the repeat were chosen, and not searched. The interfaces were kept sharp, so mixing and reaction weren't tried. A separate search, which let N move, follows the structure.", "resistance": "Landauer transmission at zero bias between two semi-infinite perfect crystals, from plane-wave PAW DFT in our DFT code, in r²SCAN, PBEsol and LAK (the meta-GGA of Lebeda, Aschebrock and Kümmel), all on one structure. The junction's potential comes from a slab of 431 atoms, with about 15 Å or more of each crystal, k-points that span 38 Å or more, a Gaussian smearing of 0.1 eV and no search for lower electronic states. Each crystal's potential comes from a bulk run of its own. The plane waves fade out smoothly around 510 eV in r²SCAN, 480 eV in PBEsol and 570 eV in LAK. The conductance per area, G, is averaged over the electrons' energies at 300 K, with the atoms at rest, and is summed over 52 inequivalent k-points in r²SCAN, on a fixed mesh of 10×10. With G₁ and G₂ the perfect crystals' ballistic conductances, the specific resistance is 1/G − (1/G₁ + 1/G₂)/2, a formula that takes the arriving electrons' directions to be randomised. 1 fΩ m² is 10⁻¹⁵ Ω m².", "adhesion": "The work of adhesion parts two materials. A bare lead is left with a perfect, pure face, for which any atoms come from or go to its bulk, and a film stays on its other side. The stack has the same layers from both ends, so only its upper side was parted. Each half keeps the stack's plane lattice, and was shaken and relaxed by r²SCAN, with no search for reconstructions. The energies are single points with 16 k-points and 0.15 eV of smearing, extrapolated to none, each with a search for lower electronic states, which tries other magnetic orders in r²SCAN only. PBEsol and RPBE use r²SCAN's structures, scaled evenly to their own mean volume of the two leads."}, "checks_and_errors": {"resistance": "This method missed its lab check. On sharp joins of 27 pairs of elemental metals, the main method differed from the resistances measured in cold, mostly sputtered multilayers by a factor of 1.8 on average, with 16 too high, and several off by over threefold. A magnet counted by a quarter of the sum of its two spins' resistances. Without the 4 pairs that mix most in those samples the mean factor was 1.6. Where two pairs' measurements differ by over 75%, it ordered them rightly 83% of the time. Through a layer of h-BN it was many orders of magnitude under the one measurement, whose transferred sheet may not have been in clean contact. We found no usable measurement for a conducting liner, a residue or a compound's join. As a second code, SIESTA with TBtrans repeated 88 of our smaller junctions in PBEsol, on the same structures and by the same formula. Of those, 53 had a liner or residue, and 81 were drawn at random. It gave no result on 2 more. It hadn't finished 2 more. Our DFT code's whole resistance differed from SIESTA's by a median 1.9%, and by at most 17%.", "adhesion": "Works of adhesion missed our lab check, on 12 similar pairs, nearly all with Cu. Clean cells at 0 K differed from the measurements, most of which were made hot, by 99% of their size on average (10 too high).", "our_tests_of_these_stacks": "In 12 stacks, longer leads with refined k-points moved the resistance by under 4%, but by 9% through graphene. In eight, denser k-points moved the work by under 1%. Relaxing 4 Å more of each lead moved the work by up to 3%, and the resistance by up to 4% in six joins and by 5, 9 and 21% through three crystalline films. In 11 such stacks drawn at random, a search of twice the effort from another seed found a form over 0.01 J/m² lower once, by 0.08 J/m². The match matters more: Mo(001) | TiN(001) | Mo(001) had about three times the resistance and twice the adhesion with Mo[100] along TiN[110], atom for atom, as with their cube axes aligned, at 8:9 cells. ", "limits": "The film has no vacancies or grain boundaries, and its atoms are at rest, so it lacks a real film's own resistivity, and its resistance needn't rise with its thickness. A real liner is often amorphous, off its formula or oxidised. A small repeat has no widely spaced misfit dislocations, and fixes the crystals' orientation and strain. The given work keeps TaN's Ta face ideal, both in the stack and bare, though the bare face is only a local minimum. "}, "layers_in_r²SCAN": {"lower Al3Sc": {"crystal": "L12", "surface_cells": 4, "principal_strains_in_the_plane_percent": [-1.0, -1.0], "strain_along_the_normal_percent": 0.4}, "TaN": {"crystal": "rock salt", "surface_cells": 13, "principal_strains_in_the_plane_percent": [2.1, 2.1], "height_from_its_lowest_atom_to_its_highest_A": 12.7, "mean_and_largest_distance_of_an_atom_from_its_crystal's_site_A": [0.18, 0.43], "least_angle_between_its_closest_rows_of_metal_atoms_and_those_of_the_crystal_below_deg": 14}, "upper Al3Sc": {"crystal": "L12", "surface_cells": 4, "principal_strains_in_the_plane_percent": [-1.0, -1.0], "strain_along_the_normal_percent": 0.4, "least_angle_between_its_closest_rows_of_metal_atoms_and_those_of_the_crystal_below_deg": 14, "orientation": "the lower lead's, turned by 180° about the normal"}, "atoms_added_to_the_lower_and_the_upper_lead's_perfect_face": [0, 0]}, "resistance": {"by_method": {"r²SCAN": {"specific_resistance_fOhm_m2": 4.42, "conductance_per_fOhm_m2": 0.1591, "perfect_crystal's_ballistic_conductance_per_fOhm_m2": 0.537, "percent_of_channels_reflected": 70.4, "change_in_the_resistance_on_every_other_k_point_percent": 4.1}, "PBEsol": {"specific_resistance_fOhm_m2": 4.2, "conductance_per_fOhm_m2": 0.1649, "perfect_crystal's_ballistic_conductance_per_fOhm_m2": 0.537, "percent_of_channels_reflected": 69.3, "change_in_the_resistance_on_every_other_k_point_percent": 2.9}, "LAK": {"specific_resistance_fOhm_m2": 4.46, "conductance_per_fOhm_m2": 0.1585, "perfect_crystal's_ballistic_conductance_per_fOhm_m2": 0.54, "percent_of_channels_reflected": 70.7, "change_in_the_resistance_on_every_other_k_point_percent": 4.9}}, "range_across_methods_as_percent_of_their_mean": 5.9, "what_it_adds_to_a_via_of_10_by_10_nm_in_r²SCAN_ohm": 44.2}, "adhesion": {"TaN | upper Al3Sc": {"work_of_adhesion_J_m2": {"r²SCAN": 3.61, "PBEsol": 3.76, "RPBE": 3.1}, "work_functions_of_the_parted_faces_in_r²SCAN_eV": {"lower half": 4.91, "upper half": 4.33}}}, "other_low_forms": [{"upper_lead's_orientation": "turned by 180° about the normal from the given form's", "r²SCAN_energy_over_the_given_form_J_m2": 0.011, "r²SCAN_specific_resistance_fOhm_m2": 4.09}], "with_copper_for_comparison": {"Cu(111) | 11 atomic planes of Ta-terminated rock-salt TaN(111) | Cu(111)": {"specific_resistance_fOhm_m2": {"r²SCAN": 3.07, "PBEsol": 2.88, "LAK": 3.14}, "work_of_adhesion_J_m2": {"r²SCAN": 4.03, "PBEsol": 4.28, "RPBE": 3.31}, "notes": ["These values are for the TaN's ideal Ta face. The lowest form that we found with N moved out from beneath such a face (3 N at the lower face and 3 N at the upper face, where each plane has 9 sites) is 0.44 J/m² lower in r²SCAN (6% of the two interfaces' summed works). Single points by PBEsol put it 0.01 higher. Its resistance in fΩ m² is 3.6 in r²SCAN, 3.09 in PBEsol and 3.86 in LAK. Parting that form where it has such N takes 2.41 J/m² in r²SCAN, counted to bare TaN that keeps the moved N, and not to the ideal bare face, which mostly lies higher."]}}, "bonds_and_charges_in_r²SCAN": {"lower Al3Sc | TaN": {"spacing_of_the_two_first_layers_A": 2.41, "their_ranges_of_heights_A": [0.56, 0.3], "pairs_of_the_two_materials": {"Al-N": {"shortest_A": 3.55}, "Al-Ta": {"shortest_A": 2.65, "within_3.19_A": {"per_nm2": 21.2, "mean_A": 2.84}}, "Sc-N": {"shortest_A": 3.77}, "Sc-Ta": {"shortest_A": 2.86, "within_3.48_A": {"per_nm2": 10.6, "mean_A": 3.15}}}, "atoms_at_the_interface": {"lower Al3Sc": {"Sc": {"atoms": 4}, "Al": {"atoms": 12}}, "TaN": {"Ta": {"atoms": 13}}}}, "TaN | upper Al3Sc": {"spacing_of_the_two_first_layers_A": 2.4, "their_ranges_of_heights_A": [0.29, 0.59], "pairs_of_the_two_materials": {"N-Al": {"shortest_A": 3.58}, "N-Sc": {"shortest_A": 3.78}, "Ta-Al": {"shortest_A": 2.65, "within_3.19_A": {"per_nm2": 22.9, "mean_A": 2.85}}, "Ta-Sc": {"shortest_A": 2.85, "within_3.48_A": {"per_nm2": 8.8, "mean_A": 3.1}}}, "atoms_at_the_interface": {"TaN": {"Ta": {"atoms": 13}}, "upper Al3Sc": {"Sc": {"atoms": 4}, "Al": {"atoms": 12}}}}, "the leads' deeper relaxed planes": {"lower Al3Sc": {"Sc": {"atoms": 8}, "Al": {"atoms": 24}}, "upper Al3Sc": {"Sc": {"atoms": 8}, "Al": {"atoms": 24}}}}, "notes": ["These values are for the TaN's ideal Ta face. The lowest form that we found with N moved out from beneath such a face (4 N at the lower face and 6 N at the upper face, where each plane has 13 sites) is 1.14 J/m² lower in r²SCAN (16% of the two interfaces' summed works). Its resistance in fΩ m² is 5.15 in r²SCAN, 4.66 in PBEsol and 5.45 in LAK. Parting that form where it has such N takes 2.71 and 2.58 J/m² in r²SCAN, counted to bare TaN that keeps the moved N, and not to the ideal bare face, which mostly lies higher."], "structure": {"about": "The relaxed slab. Its first 32 atoms and its next 32 are perfect crystal, which the lower and the upper lead continue.", "cell_A": [[11.4422, 0.0, 0.0], [-5.7211, 9.9092, 0.0], [0.0, 0.0, 50.0]], "atoms_A": [["Al", -0.364, 1.771, 8.868], ["Al", -3.225, 6.726, 8.868], ["Al", 5.357, 1.771, 8.868], ["Al", 2.497, 6.726, 8.868], ["Al", -1.794, 9.203, 8.868], ["Al", 1.066, 4.248, 8.868], ["Al", 3.927, 9.203, 8.868], ["Al", 6.787, 4.248, 8.868], ["Al", 2.497, 1.771, 8.868], ["Al", -0.364, 6.726, 8.868], ["Al", 8.218, 1.771, 8.868], ["Al", 5.357, 6.726, 8.868], ["Sc", -4.655, 9.203, 8.868], ["Sc", -1.794, 4.248, 8.868], ["Sc", 1.066, 9.203, 8.868], ["Sc", 3.927, 4.248, 8.868], ["Al", 8.218, 3.423, 6.5], ["Al", 5.357, 8.377, 6.5], ["Al", 2.497, 3.423, 6.5], ["Al", -0.364, 8.377, 6.5], ["Al", 1.066, 0.945, 6.5], ["Al", -1.794, 5.9, 6.5], ["Al", 6.787, 0.945, 6.5], ["Al", 3.927, 5.9, 6.5], ["Al", -0.364, 3.423, 6.5], ["Al", -3.225, 8.377, 6.5], ["Al", 5.357, 3.423, 6.5], ["Al", 2.497, 8.377, 6.5], ["Sc", 9.648, 0.945, 6.5], ["Sc", 6.787, 5.9, 6.5], ["Sc", 3.927, 0.945, 6.5], ["Sc", 1.066, 5.9, 6.5], ["Sc", 8.836, 1.743, 40.414], ["Sc", 5.975, 6.697, 40.414], ["Sc", 3.115, 1.743, 40.414], ["Sc", 0.254, 6.697, 40.414], ["Al", 1.685, 9.175, 40.414], ["Al", 4.545, 4.22, 40.414], ["Al", -4.037, 9.175, 40.414], ["Al", -1.176, 4.22, 40.414], ["Al", 5.975, 1.743, 40.414], ["Al", 3.115, 6.697, 40.414], ["Al", 0.254, 1.743, 40.414], ["Al", -2.606, 6.697, 40.414], ["Al", 4.545, 9.175, 40.414], ["Al", 7.406, 4.22, 40.414], ["Al", -1.176, 9.175, 40.414], ["Al", 1.685, 4.22, 40.414], ["Sc", 5.975, 3.394, 42.782], ["Sc", 3.115, 8.349, 42.782], ["Sc", 0.254, 3.394, 42.782], ["Sc", -2.606, 8.349, 42.782], ["Al", 4.545, 0.917, 42.782], ["Al", 1.685, 5.872, 42.782], ["Al", 10.266, 0.917, 42.782], ["Al", 7.406, 5.872, 42.782], ["Al", 3.115, 3.394, 42.782], ["Al", 0.254, 8.349, 42.782], ["Al", 8.836, 3.394, 42.782], ["Al", 5.975, 8.349, 42.782], ["Al", 7.406, 0.917, 42.782], ["Al", 4.545, 5.872, 42.782], ["Al", 1.685, 0.917, 42.782], ["Al", -1.176, 5.872, 42.782], ["Ta", 1.236, 6.956, 18.473], ["Ta", -1.8, 7.677, 18.317], ["Ta", 6.506, 8.236, 18.524], ["Ta", 3.21, 9.282, 18.373], ["Ta", 6.023, 0.151, 18.51], ["Ta", 2.966, 0.719, 18.54], ["Ta", 0.029, 1.617, 18.278], ["Ta", 8.34, 2.506, 18.469], ["Ta", 5.197, 3.152, 18.448], ["Ta", 2.212, 3.827, 18.54], ["Ta", -0.802, 4.685, 18.583], ["Ta", 7.477, 5.378, 18.431], ["Ta", 4.293, 6.091, 18.572], ["N", 1.676, 8.564, 19.802], ["N", -1.325, 9.326, 19.755], ["N", 1.125, 0.351, 19.595], ["N", 9.709, 1.02, 19.578], ["N", 6.607, 2.037, 19.606], ["N", 3.552, 2.443, 19.743], ["N", 0.498, 3.226, 19.741], ["N", 8.72, 4.224, 19.736], ["N", 5.798, 4.826, 19.746], ["N", 2.497, 5.696, 19.734], ["N", -0.58, 6.514, 19.69], ["N", -3.488, 7.1, 19.763], ["N", 4.616, 8.098, 19.494], ["Ta", 3.186, 7.393, 20.988], ["Ta", -0.095, 8.017, 21.096], ["Ta", -3.191, 9.017, 20.823], ["Ta", 5.327, 9.578, 20.896], ["Ta", 7.812, 0.576, 20.78], ["Ta", 5.065, 1.232, 20.927], ["Ta", 1.8, 1.94, 21.067], ["Ta", -1.364, 2.805, 20.72], ["Ta", 7.091, 3.554, 21.125], ["Ta", 3.897, 4.336, 20.78], ["Ta", 0.735, 5.14, 20.859], ["Ta", -2.167, 5.836, 21.087], ["Ta", 6.035, 6.731, 20.82], ["N", 3.491, 9.32, 22.018], ["N", 0.499, 9.748, 22.236], ["N", 3.312, 0.639, 22.15], ["N", -0.114, 1.542, 22.124], ["N", 8.54, 2.167, 22.145], ["N", 5.17, 3.112, 22.13], ["N", 2.17, 3.913, 22.068], ["N", -0.805, 4.402, 22.202], ["N", 7.343, 5.492, 22.092], ["N", 4.449, 5.945, 22.199], ["N", 1.415, 6.764, 22.208], ["N", -2.002, 7.731, 22.127], ["N", 6.599, 8.3, 22.217], ["Ta", 4.686, 7.878, 23.341], ["Ta", 1.966, 8.556, 23.384], ["Ta", -1.299, 9.258, 23.552], ["Ta", 1.375, 0.278, 23.234], ["Ta", 9.687, 0.923, 23.542], ["Ta", 6.61, 1.749, 23.219], ["Ta", 3.365, 2.457, 23.325], ["Ta", 0.599, 3.228, 23.483], ["Ta", 8.767, 4.05, 23.302], ["Ta", 5.816, 4.762, 23.539], ["Ta", 2.733, 5.513, 23.548], ["Ta", -0.515, 6.383, 23.31], ["Ta", -3.5, 7.004, 23.556], ["N", 5.442, 9.575, 24.607], ["N", 7.795, 0.409, 24.639], ["N", 4.898, 1.296, 24.53], ["N", 1.789, 1.805, 24.744], ["N", -1.252, 2.829, 24.562], ["N", 7.132, 3.306, 24.689], ["N", 4.077, 4.03, 24.648], ["N", 0.786, 5.129, 24.562], ["N", -2.087, 5.664, 24.71], ["N", 6.092, 6.724, 24.623], ["N", 3.022, 7.284, 24.793], ["N", 0.165, 7.982, 24.686], ["N", -3.225, 8.906, 24.622], ["Ta", -4.821, 8.343, 26.059], ["Ta", 3.607, 9.111, 25.788], ["Ta", 0.308, 9.819, 25.904], ["Ta", 3.267, 0.626, 25.9], ["Ta", -0.039, 1.432, 25.948], ["Ta", 8.576, 2.059, 25.842], ["Ta", 5.378, 2.857, 26.036], ["Ta", 2.195, 3.753, 25.704], ["Ta", -0.768, 4.452, 26.014], ["Ta", 7.43, 5.226, 25.717], ["Ta", 4.437, 5.916, 25.733], ["Ta", 1.293, 6.661, 26.07], ["Ta", -1.789, 7.594, 25.758], ["N", 1.457, 0.323, 27.137], ["N", 9.605, 0.739, 27.232], ["N", 6.824, 1.536, 27.134], ["N", 3.418, 2.456, 27.087], ["N", 0.683, 3.096, 27.139], ["N", 8.77, 3.971, 27.085], ["N", 5.746, 4.816, 27.148], ["N", 2.789, 5.347, 27.149], ["N", -0.582, 6.387, 27.133], ["N", -3.431, 6.864, 27.109], ["N", 4.722, 7.672, 27.137], ["N", 1.768, 8.601, 27.104], ["N", -1.306, 9.152, 27.262], ["Ta", -3.189, 8.703, 28.313], ["Ta", 5.406, 9.466, 28.237], ["Ta", 7.893, 0.294, 28.591], ["Ta", 4.885, 1.195, 28.252], ["Ta", 1.84, 1.909, 28.588], ["Ta", -1.226, 2.62, 28.149], ["Ta", 6.962, 3.366, 28.293], ["Ta", 4.072, 4.05, 28.414], ["Ta", 0.823, 4.954, 28.211], ["Ta", -2.092, 5.669, 28.496], ["Ta", 6.227, 6.585, 28.406], ["Ta", 2.933, 7.185, 28.383], ["Ta", 0.101, 7.965, 28.525], ["N", 3.193, 0.573, 29.601], ["N", -0.01, 1.409, 29.565], ["N", 8.482, 2.175, 29.514], ["N", 5.48, 2.764, 29.693], ["N", 2.155, 3.748, 29.585], ["N", -0.786, 4.247, 29.548], ["N", 7.564, 5.133, 29.512], ["N", 4.361, 5.95, 29.531], ["N", 1.262, 6.435, 29.676], ["N", -1.771, 7.578, 29.615], ["N", -4.876, 8.443, 29.692], ["N", 3.627, 8.993, 29.529], ["N", 0.309, 9.799, 29.678], ["Ta", -1.33, 9.258, 30.98], ["Ta", 1.404, 0.262, 30.885], ["Ta", 9.763, 0.827, 30.848], ["Ta", 6.835, 1.539, 30.864], ["Ta", 3.666, 2.554, 30.77], ["Ta", 0.452, 3.137, 30.962], ["Ta", 8.827, 3.864, 30.829], ["Ta", 5.812, 4.753, 30.686], ["Ta", 2.695, 5.377, 30.908], ["Ta", -0.597, 6.1, 30.791], ["Ta", -3.64, 7.03, 30.726], ["Ta", 4.805, 7.712, 30.77], ["Ta", 1.78, 8.297, 30.685], ["Sc", 0.428, 6.834, 33.346], ["Sc", 3.008, 1.605, 33.376], ["Sc", 6.016, 6.612, 33.275], ["Sc", 8.846, 1.892, 33.391], ["Al", -1.092, 4.324, 33.113], ["Al", -3.819, 8.932, 33.172], ["Al", 4.46, 4.149, 33.04], ["Al", 1.666, 9.433, 33.133], ["Al", -2.39, 6.689, 33.111], ["Al", 0.224, 1.552, 33.182], ["Al", 3.179, 6.935, 33.06], ["Al", 5.831, 1.733, 33.339], ["Al", 1.744, 4.241, 33.229], ["Al", -1.107, 9.183, 33.627], ["Al", 7.245, 4.109, 33.051], ["Al", 4.565, 9.204, 33.103], ["Sc", -2.625, 8.307, 35.731], ["Sc", 0.255, 3.382, 35.573], ["Sc", 3.111, 8.367, 35.596], ["Sc", 5.97, 3.416, 35.62], ["Al", 7.422, 5.841, 35.613], ["Al", 10.282, 0.91, 35.647], ["Al", 1.692, 5.891, 35.665], ["Al", 4.518, 0.928, 35.735], ["Al", 5.98, 8.348, 35.586], ["Al", 8.838, 3.424, 35.694], ["Al", 0.27, 8.355, 35.74], ["Al", 3.103, 3.388, 35.622], ["Al", -1.158, 5.865, 35.618], ["Al", 1.664, 0.884, 35.701], ["Al", 4.525, 5.878, 35.589], ["Al", 7.386, 0.931, 35.671], ["Sc", 0.249, 0.074, 38.01], ["Sc", -2.604, 5.056, 38.008], ["Sc", 5.981, 0.099, 38.043], ["Sc", 3.119, 5.044, 37.994], ["Al", 4.55, 7.517, 38.012], ["Al", 7.412, 2.576, 38.041], ["Al", -1.162, 7.518, 38.055], ["Al", 1.68, 2.567, 38.014], ["Al", 8.84, 0.093, 38.029], ["Al", 5.975, 5.057, 38.018], ["Al", 3.111, 0.089, 38.068], ["Al", 0.263, 5.044, 38.014], ["Al", -4.054, 7.508, 38.044], ["Al", -1.172, 2.571, 38.022], ["Al", 1.704, 7.524, 38.054], ["Al", 4.553, 2.58, 38.046], ["Sc", -1.919, 4.185, 15.974], ["Sc", -4.584, 9.381, 15.928], ["Sc", 3.945, 4.297, 15.982], ["Sc", 1.125, 9.057, 15.95], ["Al", 8.302, 1.547, 15.971], ["Al", 5.529, 6.796, 16.216], ["Al", 2.339, 1.989, 16.237], ["Al", -0.414, 6.657, 16.149], ["Al", 6.779, 3.968, 16.196], ["Al", 4.049, 9.238, 15.808], ["Al", 0.924, 4.321, 16.234], ["Al", -1.743, 9.277, 16.133], ["Al", -0.434, 1.798, 15.679], ["Al", -3.22, 6.811, 16.1], ["Al", 5.33, 1.649, 16.175], ["Al", 2.752, 6.831, 16.213], ["Sc", 6.788, 5.876, 13.707], ["Sc", 9.637, 0.942, 13.48], ["Sc", 1.078, 5.909, 13.716], ["Sc", 3.905, 0.964, 13.703], ["Al", 5.358, 3.405, 13.65], ["Al", 2.523, 8.359, 13.6], ["Al", -0.395, 3.459, 13.572], ["Al", -3.225, 8.395, 13.651], ["Al", 3.94, 5.917, 13.649], ["Al", 6.774, 0.939, 13.655], ["Al", -1.806, 5.894, 13.678], ["Al", 1.067, 0.974, 13.551], ["Al", 8.182, 3.398, 13.621], ["Al", 5.387, 8.377, 13.604], ["Al", 2.469, 3.432, 13.66], ["Al", -0.364, 8.369, 13.656], ["Sc", 3.934, 7.545, 11.266], ["Sc", 6.784, 2.589, 11.277], ["Sc", -1.795, 7.551, 11.291], ["Sc", 1.072, 2.611, 11.249], ["Al", 2.504, 5.076, 11.269], ["Al", 5.351, 0.119, 11.261], ["Al", 8.215, 5.075, 11.27], ["Al", 11.1, 0.11, 11.214], ["Al", 1.064, 7.543, 11.261], ["Al", 3.929, 2.605, 11.267], ["Al", 6.796, 7.536, 11.253], ["Al", 9.648, 2.619, 11.213], ["Al", 5.357, 5.068, 11.266], ["Al", 8.199, 0.105, 11.216], ["Al", -0.357, 5.089, 11.248], ["Al", 2.512, 0.124, 11.245]]}, "forms_with_N_moved_into_an_interface": {"method": "A separate search moved N from the plane just beneath either Ta face into the interface, and left vacancies. An N counts as moved if it ends beyond the outer Ta plane's mean height. In 405 relaxations, the learned potentials PET-MAD-XS and PET-MAD varied how many moved, their places and the crystals' translation. r²SCAN relaxed their lowest form for 4 counts of moved N. The share between the two faces is the potentials' choice, and an energy covers both. N wasn't taken from deeper planes or dissolved in a neighbour, so a lower form may well exist, and no barrier was calculated. The single points, transmissions and partings are made as for the given form, and the last two only where this one is lower.", "r²SCAN_energy_over_the_lowest_ideal_form_on_the_relaxations'_k_points_J_m2": {"0 N at the lower face and 1 at the upper": -0.2, "4 N at the lower face and 5 at the upper": -1.13, "4 N at the lower face and 6 at the upper": -1.14, "5 N at the lower face and 6 at the upper": -1.03}, "the_lowest": {"form": "At lower Al3Sc | TaN, 4 N, for a plane's 13, lie 0.7 to 1.2 Å beyond the mean height of the TaN's outer Ta plane, and 1.9 to 2.0 Å from the nearest atom (Al or Sc) of the other material. At TaN | upper Al3Sc, 6 N, for a plane's 13, lie 0.8 to 1.2 Å beyond the mean height of the TaN's outer Ta plane, and 1.9 to 2.0 Å from the nearest atom (Al or Sc) of the other material.", "single_point_energy_over_the_given_form_J_m2": {"r²SCAN": -1.14, "PBEsol": -0.93, "RPBE": -1.06}, "specific_resistance_fOhm_m2": {"r²SCAN": 5.15, "PBEsol": 4.66, "LAK": 5.45}, "work_of_adhesion_with_the_moved_N_left_on_the_TaN_J_m2": {"lower Al3Sc | TaN": {"r²SCAN": 2.71, "PBEsol": 2.92, "RPBE": 2.19}, "TaN | upper Al3Sc": {"r²SCAN": 2.58, "PBEsol": 2.82, "RPBE": 2.03}}, "notes": ["Its work is counted to a bare face that keeps that N, whereas the given form's is counted to the ideal one. So it can be the smaller though this stack is lower, and a cut that takes the N from the TaN wasn't tried.", "The TaN's distortion and the other material's face can change too, so the changes in energy and resistance needn't be the moved N's alone."], "structure": {"about": "The relaxed slab. Its first 32 atoms and its next 32 are perfect crystal, which the lower and the upper lead continue.", "cell_A": [[11.4422, 0.0, 0.0], [-5.7211, 9.9092, 0.0], [0.0, 0.0, 50.0]], "atoms_A": [["Al", -0.364, 1.771, 8.868], ["Al", -3.225, 6.726, 8.868], ["Al", 5.357, 1.771, 8.868], ["Al", 2.497, 6.726, 8.868], ["Al", -1.794, 9.203, 8.868], ["Al", 1.066, 4.248, 8.868], ["Al", 3.927, 9.203, 8.868], ["Al", 6.787, 4.248, 8.868], ["Al", 2.497, 1.771, 8.868], ["Al", -0.364, 6.726, 8.868], ["Al", 8.218, 1.771, 8.868], ["Al", 5.357, 6.726, 8.868], ["Sc", -4.655, 9.203, 8.868], ["Sc", -1.794, 4.248, 8.868], ["Sc", 1.066, 9.203, 8.868], ["Sc", 3.927, 4.248, 8.868], ["Al", 8.218, 3.423, 6.5], ["Al", 5.357, 8.377, 6.5], ["Al", 2.497, 3.423, 6.5], ["Al", -0.364, 8.377, 6.5], ["Al", 1.066, 0.945, 6.5], ["Al", -1.794, 5.9, 6.5], ["Al", 6.787, 0.945, 6.5], ["Al", 3.927, 5.9, 6.5], ["Al", -0.364, 3.423, 6.5], ["Al", -3.225, 8.377, 6.5], ["Al", 5.357, 3.423, 6.5], ["Al", 2.497, 8.377, 6.5], ["Sc", 9.648, 0.945, 6.5], ["Sc", 6.787, 5.9, 6.5], ["Sc", 3.927, 0.945, 6.5], ["Sc", 1.066, 5.9, 6.5], ["Sc", 2.96, 9.629, 40.58], ["Sc", 5.82, 4.675, 40.58], ["Sc", -2.762, 9.629, 40.58], ["Sc", 0.099, 4.675, 40.58], ["Al", 1.529, 7.152, 40.58], ["Al", 4.39, 2.198, 40.58], ["Al", 7.25, 7.152, 40.58], ["Al", 10.111, 2.198, 40.58], ["Al", 0.099, 9.629, 40.58], ["Al", 2.96, 4.675, 40.58], ["Al", 5.82, 9.629, 40.58], ["Al", 8.681, 4.675, 40.58], ["Al", 4.39, 7.152, 40.58], ["Al", 7.25, 2.198, 40.58], ["Al", -1.331, 7.152, 40.58], ["Al", 1.529, 2.198, 40.58], ["Sc", 5.82, 1.372, 42.949], ["Sc", 2.96, 6.326, 42.949], ["Sc", 0.099, 1.372, 42.949], ["Sc", -2.762, 6.326, 42.949], ["Al", -1.331, 8.804, 42.949], ["Al", 1.529, 3.849, 42.949], ["Al", 4.39, 8.804, 42.949], ["Al", 7.25, 3.849, 42.949], ["Al", 2.96, 1.372, 42.949], ["Al", 0.099, 6.326, 42.949], ["Al", 8.681, 1.372, 42.949], ["Al", 5.82, 6.326, 42.949], ["Al", 1.529, 8.804, 42.949], ["Al", 4.39, 3.849, 42.949], ["Al", -4.192, 8.804, 42.949], ["Al", -1.331, 3.849, 42.949], ["Ta", 1.677, 4.257, 18.522], ["Ta", -1.319, 5.02, 18.674], ["Ta", 6.992, 5.742, 18.612], ["Ta", 3.839, 6.501, 18.537], ["Ta", 0.762, 7.354, 18.643], ["Ta", -2.408, 8.009, 18.502], ["Ta", 5.952, 8.722, 18.568], ["Ta", 2.86, 9.639, 18.626], ["Ta", 5.541, 0.419, 18.672], ["Ta", 2.494, 1.127, 18.514], ["Ta", -0.642, 2.04, 18.467], ["Ta", 7.758, 2.792, 18.53], ["Ta", 4.812, 3.564, 18.609], ["N", 2.102, 6.019, 19.8], ["N", -1.016, 6.84, 19.839], ["N", -4.286, 7.494, 17.382], ["N", 4.189, 8.316, 19.791], ["N", 1.125, 9.125, 17.856], ["N", -1.946, 9.828, 19.821], ["N", 0.719, 0.684, 19.656], ["N", 9.087, 1.517, 19.815], ["N", 6.011, 2.224, 19.868], ["N", 2.972, 2.968, 19.732], ["N", -0.131, 3.854, 17.456], ["N", 8.276, 4.493, 19.84], ["N", 5.248, 5.294, 17.413], ["Ta", 3.558, 4.821, 20.933], ["Ta", 0.307, 5.357, 20.934], ["Ta", -2.865, 6.422, 20.939], ["Ta", 5.644, 6.982, 20.902], ["Ta", 2.376, 7.927, 20.954], ["Ta", -0.447, 8.617, 20.97], ["Ta", -3.739, 9.115, 20.828], ["Ta", 10.441, 0.212, 20.918], ["Ta", 7.293, 0.818, 20.934], ["Ta", 4.16, 1.73, 21.134], ["Ta", 1.066, 2.577, 20.828], ["Ta", -1.73, 3.289, 20.928], ["Ta", 6.367, 4.117, 20.925], ["N", 3.816, 6.581, 22.213], ["N", 0.783, 7.2, 22.25], ["N", -2.294, 8.091, 22.265], ["N", 5.977, 8.875, 22.152], ["N", 3.018, 9.606, 22.276], ["N", 5.588, 0.515, 22.33], ["N", 2.314, 1.118, 21.996], ["N", -0.483, 1.853, 22.21], ["N", 7.77, 2.753, 22.161], ["N", 4.779, 3.518, 22.322], ["N", 1.683, 4.237, 22.245], ["N", -1.428, 5.147, 22.241], ["N", 6.953, 5.76, 22.329], ["Ta", 5.097, 5.334, 23.616], ["Ta", 2.168, 6.084, 23.62], ["Ta", -0.875, 6.844, 23.626], ["Ta", -4.168, 7.675, 23.456], ["Ta", 4.428, 8.228, 23.528], ["Ta", 1.125, 9.014, 23.567], ["Ta", 3.695, 0.07, 23.443], ["Ta", 0.924, 0.673, 23.517], ["Ta", 9.161, 1.668, 23.472], ["Ta", 6.145, 2.282, 23.648], ["Ta", 2.969, 2.793, 23.374], ["Ta", -0.219, 3.663, 23.449], ["Ta", 8.395, 4.379, 23.478], ["N", 5.74, 7.013, 24.893], ["N", 2.653, 7.953, 24.739], ["N", -0.712, 8.725, 24.752], ["N", -3.57, 9.198, 24.841], ["N", 10.481, 0.243, 24.469], ["N", 7.559, 0.816, 24.654], ["N", 4.292, 1.743, 24.779], ["N", 1.209, 2.532, 24.743], ["N", -1.822, 3.341, 24.929], ["N", 6.64, 4.217, 24.748], ["N", 3.286, 4.576, 24.664], ["N", 0.397, 5.373, 24.736], ["N", -2.748, 6.325, 24.551], ["Ta", 7.229, 5.902, 26.057], ["Ta", 3.844, 6.432, 25.882], ["Ta", 0.806, 7.368, 25.8], ["Ta", -2.251, 7.905, 26.056], ["Ta", 5.95, 8.942, 25.928], ["Ta", 3.257, 9.673, 25.973], ["Ta", 5.743, 0.537, 25.863], ["Ta", 2.497, 1.128, 25.875], ["Ta", -0.597, 1.865, 25.907], ["Ta", 7.727, 2.654, 25.873], ["Ta", 4.828, 3.58, 25.826], ["Ta", 1.766, 4.264, 26.189], ["Ta", -1.41, 5.214, 25.994], ["N", -4.076, 7.732, 27.232], ["N", 4.372, 8.181, 27.206], ["N", 1.251, 9.114, 27.142], ["N", -1.772, 9.867, 27.14], ["N", 0.798, 0.733, 27.232], ["N", 9.139, 1.624, 27.235], ["N", 6.071, 2.293, 27.223], ["N", 3.1, 2.893, 27.123], ["N", -0.074, 3.718, 27.165], ["N", 8.322, 4.454, 27.185], ["N", 5.244, 5.297, 27.192], ["N", 2.072, 6.189, 27.189], ["N", -0.776, 6.81, 27.279], ["Ta", -2.677, 6.339, 28.579], ["Ta", 5.812, 7.0, 28.532], ["Ta", 2.626, 7.998, 28.493], ["Ta", -0.633, 8.535, 28.522], ["Ta", -3.49, 9.416, 28.551], ["Ta", 10.351, 0.175, 28.487], ["Ta", 7.525, 0.882, 28.495], ["Ta", 4.182, 1.712, 28.51], ["Ta", 1.342, 2.445, 28.529], ["Ta", -1.746, 3.433, 28.52], ["Ta", 6.614, 4.207, 28.551], ["Ta", 3.35, 4.742, 28.442], ["Ta", 0.433, 5.45, 28.566], ["N", -2.234, 8.062, 32.034], ["N", 6.093, 8.884, 29.651], ["N", 3.026, 9.619, 31.622], ["N", 5.685, 0.498, 29.591], ["N", 2.634, 1.311, 32.072], ["N", -0.516, 1.955, 29.64], ["N", 7.836, 2.758, 29.606], ["N", 4.833, 3.555, 29.616], ["N", 1.669, 4.14, 32.075], ["N", -1.442, 5.064, 32.035], ["N", 7.032, 5.878, 32.026], ["N", 3.872, 6.56, 29.61], ["N", 0.837, 7.325, 29.656], ["Ta", -0.9, 6.848, 30.938], ["Ta", -4.042, 7.666, 30.939], ["Ta", 4.318, 8.377, 30.82], ["Ta", 1.31, 9.103, 30.818], ["Ta", 4.03, -0.005, 30.905], ["Ta", 0.946, 0.77, 30.845], ["Ta", 9.139, 1.464, 30.825], ["Ta", 6.07, 2.272, 30.894], ["Ta", 3.135, 3.072, 30.86], ["Ta", -0.133, 3.679, 30.917], ["Ta", 8.273, 4.473, 30.936], ["Ta", 5.351, 5.426, 30.799], ["Ta", 2.132, 5.938, 30.854], ["Sc", 0.177, 4.913, 33.509], ["Sc", -2.947, 9.556, 33.5], ["Sc", 5.926, 4.482, 33.421], ["Sc", 2.98, 9.64, 33.602], ["Al", -1.155, 2.16, 33.248], ["Al", 7.163, 6.982, 33.626], ["Al", 4.357, 2.053, 33.143], ["Al", 1.369, 7.364, 33.188], ["Al", -2.576, 4.691, 33.622], ["Al", 5.762, 9.354, 33.192], ["Al", 3.06, 4.652, 33.347], ["Al", 0.1, 9.768, 33.241], ["Al", 1.45, 2.323, 33.22], ["Al", -1.375, 7.323, 33.642], ["Al", 7.565, 2.292, 33.221], ["Al", 4.29, 7.024, 33.238], ["Sc", -2.759, 6.324, 35.9], ["Sc", 0.139, 1.325, 35.71], ["Sc", 2.908, 6.336, 35.733], ["Sc", 5.853, 1.406, 35.738], ["Al", 7.266, 3.839, 35.841], ["Al", 4.403, 8.765, 35.848], ["Al", 1.544, 3.855, 35.797], ["Al", -1.347, 8.857, 35.84], ["Al", 5.771, 6.275, 35.797], ["Al", 8.721, 1.394, 35.852], ["Al", 0.096, 6.369, 35.895], ["Al", 2.976, 1.379, 35.782], ["Al", -1.27, 3.836, 35.819], ["Al", -4.224, 8.775, 35.874], ["Al", 4.397, 3.834, 35.801], ["Al", 1.498, 8.822, 35.843], ["Sc", 5.82, 7.959, 38.189], ["Sc", 8.691, 3.033, 38.181], ["Sc", 0.092, 7.991, 38.196], ["Sc", 2.959, 3.021, 38.152], ["Al", 4.376, 5.493, 38.19], ["Al", 7.266, 0.551, 38.189], ["Al", -1.314, 5.494, 38.223], ["Al", 1.529, 0.547, 38.183], ["Al", 2.956, 7.99, 38.188], ["Al", 5.823, 3.024, 38.185], ["Al", -2.765, 7.994, 38.223], ["Al", 0.111, 3.008, 38.19], ["Al", 7.232, 5.486, 38.217], ["Al", 10.114, 0.536, 38.192], ["Al", 1.533, 5.502, 38.193], ["Al", 4.398, 0.563, 38.196], ["Sc", -1.874, 4.106, 16.001], ["Sc", -4.447, 9.252, 15.943], ["Sc", 3.789, 4.383, 15.985], ["Sc", 1.112, 9.241, 15.876], ["Al", 8.473, 1.588, 16.221], ["Al", 5.461, 6.787, 16.172], ["Al", 2.417, 1.928, 15.93], ["Al", -0.511, 6.803, 16.207], ["Al", 6.685, 4.186, 16.268], ["Al", 4.103, 9.122, 16.225], ["Al", 0.94, 4.229, 15.857], ["Al", -1.71, 9.421, 16.223], ["Al", -0.272, 1.686, 15.743], ["Al", -3.182, 6.683, 16.029], ["Al", 5.289, 1.879, 16.322], ["Al", 2.251, 6.65, 16.245], ["Sc", 6.785, 5.883, 13.714], ["Sc", 9.632, 0.902, 13.601], ["Sc", 1.032, 5.93, 13.638], ["Sc", 3.959, 0.971, 13.664], ["Al", 5.371, 3.431, 13.702], ["Al", 2.518, 8.342, 13.636], ["Al", -0.381, 3.405, 13.588], ["Al", -3.193, 8.381, 13.621], ["Al", 3.911, 5.916, 13.641], ["Al", 6.807, 0.974, 13.62], ["Al", -1.809, 5.866, 13.645], ["Al", 1.097, 0.927, 13.552], ["Al", 8.213, 3.397, 13.613], ["Al", 5.386, 8.372, 13.669], ["Al", 2.505, 3.447, 13.573], ["Al", -0.387, 8.394, 13.648], ["Sc", 3.933, 7.551, 11.28], ["Sc", 6.784, 2.601, 11.268], ["Sc", -1.791, 7.547, 11.278], ["Sc", 1.07, 2.601, 11.252], ["Al", 2.495, 5.084, 11.235], ["Al", 5.366, 0.123, 11.252], ["Al", 8.212, 5.071, 11.262], ["Al", 11.088, 0.113, 11.24], ["Al", 1.065, 7.567, 11.251], ["Al", 3.934, 2.609, 11.257], ["Al", 6.796, 7.548, 11.264], ["Al", 9.644, 2.596, 11.232], ["Al", 5.352, 5.073, 11.272], ["Al", 8.205, 0.107, 11.241], ["Al", -0.369, 5.075, 11.245], ["Al", 2.513, 0.122, 11.232]]}}}, "run_times": ["r²SCAN relaxation of a bulk crystal, in our DFT code (4 atoms): 11 s on 16 vCPUs (AMD EPYC).", "r²SCAN relaxation of a bulk crystal, in our DFT code (2 atoms): 6 s on 8 vCPUs (AMD EPYC).", "r²SCAN relaxation of the bulk crystals on their common plane lattice, in our DFT code (4 atoms): 42 s on 16 vCPUs (AMD EPYC).", "search for the stack's forms with the learned potentials PET-MAD-XS and PET-MAD, 2 runs (303 atoms): 2,353 to 2,365 s each on 32 vCPUs (AMD EPYC).", "r²SCAN relaxation of the stack, in our DFT code, 7 runs (303 atoms): 120 to 203 s each on one H100.", "r²SCAN single point, in our DFT code, 6 runs (223 to 303 atoms): 161 to 349 s each on one H100.", "r²SCAN relaxation of one of the parted halves, in our DFT code, 5 runs (80 to 223 atoms): 11 to 65 s each on one H100.", "PBEsol relaxation of a bulk crystal, in our DFT code (4 atoms): 15 s on 16 vCPUs (AMD EPYC).", "PBEsol single point, in our DFT code, 5 runs (223 to 303 atoms): 101 to 124 s each on one H100.", "RPBE relaxation of a bulk crystal, in our DFT code (4 atoms): 18 s on 16 vCPUs (AMD EPYC).", "RPBE single point, in our DFT code, 5 runs (223 to 303 atoms): 99 to 145 s each on one H100.", "r²SCAN relaxation of one of the parted halves, in our DFT code (80 atoms): 143 s on 16 vCPUs (Intel Xeon).", "r²SCAN single point, in our DFT code, 3 runs (80 atoms): 1,143 to 1,668 s each on 16 vCPUs (AMD EPYC 9755, Intel Xeon).", "PBEsol single point, in our DFT code, 3 runs (80 atoms): 486 to 536 s each on 16 vCPUs (Intel Xeon).", "RPBE single point, in our DFT code, 3 runs (80 atoms): 586 to 738 s each on 16 vCPUs (AMD EPYC 9755, Intel Xeon).", "r²SCAN transmission in our DFT code, 3 runs (431 atoms): 282 to 321 s each on one H100.", "PBEsol transmission in our DFT code, 2 runs (431 atoms): 229 to 239 s each on one H100.", "LAK transmission in our DFT code, 2 runs (431 atoms): 593 to 617 s each on one H100.", "search for forms with N moved into an interface with the learned potentials PET-MAD-XS and PET-MAD (303 atoms): 2,518 s on 32 vCPUs (Intel Xeon)."]}